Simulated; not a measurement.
{"formula": "Mg2RhBi", "space_group": "P4/mmm", "property": "relaxed structure and formation energy", "method": {"name": "r²SCAN", "program": "our DFT code", "known_error": "On compounds other than oxides and halides in our tests, it missed measured formation enthalpies by 0.06 eV per atom and volumes by 1.6% on average. Its competing phases and elements may have used one too. Put on one zero, their energies agreed within 0.13 meV per atom in nine of ten, but about one magnetic run in fifty ended in another state."}, "notes": ["A learned potential took the relaxation's first steps, and DFT finished it. No distortion of lower symmetry was looked for, except any that an order of spins or orbitals brings, so the crystal may be unstable against one.", "The values with spin–orbit coupling rest on a further run, with no atom moved. All the others leave it out. In our tests on six compounds, our DFT code and VASP differed by 0.01 eV per atom on average in the coupling's effect on the formation energy.", "The hull is built from a list of measured and predicted phases of these elements, in the same method. Most of those were relaxed by a learned potential and then loosely by DFT, which in a few left the potential's cell as it was.", "In our tests the cohesive energies of 22 transition metals missed by 0.4 eV per atom on average, and a compound carries its elements' errors in proportion.", "Without spin–orbit coupling, which lowers free atoms of Tl, Pb, Bi and Po, the cohesive energy is too high.", "The states at the Fermi level are averaged over about 0.1 eV.", "The formation energy is relative to hcp Mg, fcc Rh and rhombohedral Bi.", "Our list of phases has no other structure of this formula, so none was compared."], "structure": {"cell": {"a": 3.228, "c": 7.847}, "sites": [["Mg", "2g", 0, 0, 0.1824], ["Rh", "1c", 0.5, 0.5, 0], ["Bi", "1d", 0.5, 0.5, 0.5]], "relaxed_in": "r²SCAN", "before_relaxation": {"source": "a calculated one from the Alexandria database", "space_group": "P4/mmm", "cell": {"a": 3.256, "c": 7.865}, "sites": [["Mg", "2g", 0, 0, 0.1845], ["Rh", "1c", 0.5, 0.5, 0], ["Bi", "1d", 0.5, 0.5, 0.5]]}}, "values": {"formation_energy_eV_per_atom": -0.312, "energy_above_hull_meV_per_atom": 94, "cohesive_energy_eV_per_atom": 3.1, "band_gap_eV": 0.0, "states_at_fermi_level_per_eV_per_atom": 0.35, "unenhanced_sommerfeld_coefficient_mJ_per_K2_per_mol_of_atoms": 0.81, "density_g_per_cm3": 7.32, "volume_Å3_per_atom": 20.44, "magnetic_order": "none", "formation_energy_with_spin_orbit_eV_per_atom": -0.297, "band_gap_with_spin_orbit_eV": 0.0, "states_at_fermi_level_with_spin_orbit_per_eV_per_atom": 0.31, "dimensions_of_bonding": 3, "is_polar": false, "nearest_neighbours_Å": {"Mg–Rh": 2.69, "Bi–Bi": 3.23}, "neighbours": {"Mg": "4 Rh at 2.69 Å, 5 Mg (1 at 2.86 and 4 at 3.23 Å) and 4 Bi at 3.38 Å", "Rh": "8 Mg at 2.69 Å [cube]", "Bi": "4 Bi at 3.23 Å and 8 Mg at 3.38 Å"}, "shortest_distances_of_other_pairs_Å": {"Rh–Rh": 3.23, "Rh–Bi": 3.92}, "lowest_mixture_of_other_formulas": [{"formula": "Mg3Bi2", "space_group": "Ia-3", "share_of_atoms": 0.5, "formation_energy_eV_per_atom": -0.324, "structure_is_from": "the Materials Project"}, {"formula": "Mg5Rh6Bi", "space_group": "Cmmm", "share_of_atoms": 0.3, "formation_energy_eV_per_atom": -0.489, "structure_is_from": "Alexandria"}, {"formula": "Mg3Rh4Bi", "space_group": "Im-3m", "share_of_atoms": 0.2, "formation_energy_eV_per_atom": -0.487, "structure_is_from": "our own calculations"}], "energy_above_that_mixture_meV_per_atom": 94}, "notes_on_the_results": {"notes": ["The relaxed crystal is itself among the listed phases, one from Alexandria.", "No lower state came from starting with parallel or opposed spins."]}, "run_times": {"relaxation_and_ground_state": ["The learned potential PET-MAD, first guess at the structure, which DFT may not use (4 atoms): 11 s on 4 vCPUs (AMD EPYC).", "Our DFT code, r²SCAN single point, 10 runs: from 6 s (4 atoms, 384 k-points, light settings) to 13 s (8 atoms, 256 k-points, spin-polarised, light settings) on 4 vCPUs (AMD EPYC), summing to 91 s.", "Our DFT code, r²SCAN relaxation (4 atoms, 432 k-points, 9 steps): 17 s on 4 vCPUs (AMD EPYC).", "Our DFT code, r²SCAN relaxation (4 atoms, 2,560 k-points, 8 steps): 16 s on 16 vCPUs (AMD EPYC).", "Our DFT code, r²SCAN single point with band energies (4 atoms, 576 k-points, bands at 234 k-points): 11 s on 4 vCPUs (AMD EPYC).", "Our DFT code, r²SCAN single point with density of states (4 atoms, 2,000 k-points): 16 s on 4 vCPUs (AMD EPYC).", "Our DFT code, r²SCAN+SOC single point with density of states (4 atoms, 2,000 k-points): 16 s on 16 vCPUs (AMD EPYC).", "Together these used 18 vCPU-minutes."]}}